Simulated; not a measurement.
{"formula": "Ca3YSe4", "space_group": "Cmmm", "property": "surface energy and work function", "of": {"face": "(1 1 0)", "termination": "half a plane of Ca, with 2 Se at 1.71 Å beneath it as cut"}, "method": {"name": "r²SCAN+rVV10 on a slab", "program": "dft", "known_error": "In our r²SCAN tests, work functions were 0.2 eV too low on average and up to 0.7 (37 faces of 16 crystals), and five elements' mean surface energies within 21% of measurement; compounds' are untested."}, "notes": ["The surface stress is rough: in our test on one face of a metal, it went from 0.8 to 1.9 N/m with the mesh and the thickness.", "The cut leaves half of one plane on each side, and a face that ends in a whole plane can have very different values.", "The cut breaks 20.3 Ca–Se (2.92 to 2.95 Å) bonds per nm², for the two new faces together.", "The slab is bare and stoichiometric. A learned potential (PET-OMat) chose its cut and starting positions, from which r²SCAN+rVV10 relaxed it. A reconstruction may have been missed, and no other thickness was tried."], "structure": {"cell": {"a": 8.283, "b": 11.691, "c": 4.126}, "sites": [["Ca", "2a", 0, 0, 0], ["Ca", "4f", 0.25, 0.25, 0.5], ["Y", "2b", 0.5, 0, 0], ["Se", "4h", 0.2536, 0, 0.5], ["Se", "4i", 0, 0.2527, 0]], "relaxed_in": "r²SCAN+rVV10", "starting_structure": "a calculated one from the Alexandria database", "slab": {"atoms": 32, "thickness_A": 13.5, "surface_cell": {"a": 7.16, "b": 8.25, "gamma": 90.0}}}, "values": {"surface_energy_J_per_m2": 1.15, "work_function_eV": 3.01, "tensile_surface_stress_averaged_over_directions_N_per_m": 0.0, "outer_atoms_move_out_from_slab_middle_A": {"Ca": -0.18}}, "ground_state": {"method": "r²SCAN+rVV10", "program": "dft", "energy_above_hull_meV_per_atom": 13, "magnetic_order": "none"}, "run_times": {"this_property": ["The learned potential PET-OMat, first guess at the structure, which DFT may not use (8 atoms): 10 s on 4 vCPUs (Intel Xeon).", "The learned potential PET-OMat, screening and relaxations of candidate slabs, 3 runs (at most 112 atoms): from 18 s (1 face) to 74 s (13 faces) on 16 vCPUs, summing to 2.0 min.", "r²SCAN+rVV10 relaxation in a fixed cell, 3 runs (cell with vacuum, 5 steps): from 36 s (24 atoms, 45 k-points) to 57 s (32 atoms, 30 k-points) on 16 vCPUs (AMD EPYC), summing to 2.2 min.", "r²SCAN+rVV10 single point, 6 runs: from 19 s (8 atoms, 1,127 k-points) to 49 s (32 atoms, 56 k-points, cell with vacuum) on 16 vCPUs (AMD EPYC), summing to 3.4 min.", "Together these used 2.0 vCPU-hours.", "These runs were for 3 cuts of its faces together."]}}